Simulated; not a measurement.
{"formula": "BaCuPdF6", "space_group": "C2", "property": "band gap and magnetic moments under pressure", "method": {"name": "r²SCAN, from cells of slightly less and more volume with the shape and atoms relaxed, at 0 K", "program": "dft", "known_error": "In our tests of r²SCAN on nine mostly stiff crystals without moments, the gap's dE/d ln V was on average 1.0 eV from the measured one and its dE/dP 7 meV per GPa, though a soft crystal's error per GPa can be many times that, and those tests say nothing of a magnet's slopes."}, "notes": ["The remaining notes are on the crystal's structure and ground state.", "r²SCAN can choose the wrong magnetic order, or give one to a crystal that really has none."], "caution": "The crystal's structure or ground state is in some doubt; see the notes after the results.", "values": {"gap_slope_with_pressure_meV_per_GPa": -19.7, "gap_slope_with_log_volume_eV": 1.13, "least_direct_gap_slope_with_log_volume_eV": 1.13, "log_moment_slope_with_log_volume": 0.01, "hydrostatic_bulk_modulus_GPa": 57.3}, "structure": {"cell": {"a": 5.719, "b": 9.299, "c": 5.575, "beta": 92.77}, "sites": [["Ba", "2a", 0, 0, 0], ["Cu", "2b", 0, 0.3218, 0.5], ["Pd", "2b", 0, 0.6607, 0.5], ["F", "4c", 0.1359, 0.4721, 0.6994], ["F", "4c", 0.1705, 0.1777, 0.6841], ["F", "4c", 0.1854, 0.8055, 0.739]], "relaxed_in": "r²SCAN", "starting_structure": "a calculated one from the Alexandria database"}, "ground_state": {"method": "r²SCAN", "program": "dft", "energy_above_hull_meV_per_atom": 55, "band_gap_eV": 1.44, "magnetic_order": "ferrimagnetic", "kind_of_order_is_decided_in_this_method": false}, "notes_on_the_results": {"notes": ["With 2% less and more volume (steps of 0.02 in ln V), and the shape and atoms relaxed, in the same magnetic order, the pressure changes by +1.20 and −1.10 GPa, which is a bulk modulus of 57.3 GPa. Each 1% of volume changes a by 0.23%, b by 0.32% and c by 0.45%, and the angles too.", "The r²SCAN gap changes by −19 meV when squeezed and by +26 meV when stretched, so dE/d ln V is 1.13 eV and dE/dP is −19.7 meV per GPa.", "The gap stays direct, so the least direct gap has nearly the same slope.", "The integral of the spin density's size, which is 0.33 μB per atom, changes by −0.02% when squeezed and by +0.01% when stretched, so d ln m/d ln V is 0.01. The net moment doesn't change.", "The remaining notes are on the crystal's structure and ground state.", "The magnetic order is undecided, since the lowest states are too close to rank with confidence.", "Without a U, the gap in r²SCAN of a compound with moments on an open d shell can be several times too narrow."]}, "run_times": {"this_property": ["r²SCAN relaxation in a fixed cell, 7 runs (9 atoms, 256 k-points, spin-polarised): from 22 s (2 steps) to 46 s (5 steps) on 16 vCPUs (AMD EPYC), summing to 4.0 min.", "r²SCAN single point with band energies, 3 runs (9 atoms, 256 k-points, spin-polarised): from 22 s (bands at 46 k-points) to 25 s (bands at 71 k-points) on 16 vCPUs (AMD EPYC), summing to 69 s.", "Together these used 82 vCPU-minutes."]}}